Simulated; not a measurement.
{"formula": "La5Ga2Si", "space_group": "I4/mcm", "property": "a calculation that gave no result", "of": {"calculation": "magnetocrystalline anisotropy", "settings": {"functional": "r2SCAN", "self-consistent": false}}, "method": {"name": "magnetocrystalline anisotropy, for the crystal as relaxed in r²SCAN", "program": "dft"}, "notes": ["The remaining notes are on the crystal's structure and ground state.", "r²SCAN can give a metal moments that are too large, or that the real one lacks, and can choose the wrong order."], "structure": {"cell": {"a": 8.288, "c": 13.63}, "sites": [["La", "4c", 0, 0, 0], ["La", "16l", 0.1742, 0.6742, 0.1506], ["Ga", "8h", 0.3821, 0.8821, 0], ["Si", "4a", 0, 0, 0.25]], "relaxed_in": "r²SCAN", "starting_structure": "a calculated one from the Alexandria database"}, "ground_state": {"method": "r²SCAN", "program": "dft", "energy_above_hull_meV_per_atom": 17, "magnetic_order": "ferromagnetic"}, "notes_on_the_results": {"notes": ["The anisotropy is not settled, since the spins' response to spin–orbit coupling could not be solved."]}, "run_times": {"this_calculation": ["r²SCAN single point with force-theorem magnetic anisotropy, stopped by an error, 2 runs (16 atoms, 5×5×5 k-mesh, spin-polarised): 84 s to 3.6 min each on 16 vCPUs (AMD EPYC)."]}}